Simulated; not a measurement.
{"formula": "Pb3Bi2S6", "space_group": "Cmcm", "property": "the elastic constants, and the bulk, shear and Young's moduli", "method": {"name": "small strains, starting from the crystal as relaxed in r²SCAN", "program": "our DFT code", "run_in": "r²SCAN", "as_run": ["Our DFT code strained the relaxed crystal, in r²SCAN."], "in_general": "The cell is strained slightly along each independent direction, its atoms are relaxed, and the elastic constants are read from the stresses, in the ground state's own method and magnetic order. The moduli are Hill's means for a dense polycrystal at 0 K. They say how a perfect crystal gives at first, and nothing of when it yields or breaks. Our DFT code, VASP or ABINIT gives the forces and stresses, and our own scripts fit the constants to them. Outside our DFT code they also relax the atoms, and they correct VASP's stress for its cutoff.", "caveats": ["The real crystal has Pb and Bi mixed almost equally on two sites. This is an ordered model of it, with Bi on the one that it seems to prefer."]}, "notes": ["Our DFT code strained the relaxed crystal, in r²SCAN."], "caution": "Some of these results are doubtful; see the notes after them.", "values": {"bulk_modulus_in_GPa": 47, "shear_modulus_in_GPa": 19, "Young's_modulus_in_GPa": 49}, "structure": {"cell": {"a": 4.11, "b": 13.508, "c": 20.825}, "sites": [["Pb", "4c", 0, 0.187, 0.25], ["Bi", "8f", 0, 0.0846, 0.6327], ["Pb", "8f", 0, 0.3576, 0.5478], ["S", "4a", 0, 0, 0], ["S", "4c", 0, 0.831, 0.25], ["S", "8f", 0, 0.2724, 0.1059], ["S", "8f", 0, 0.453, 0.6636]], "relaxed_in": "r²SCAN", "starting_structure": "a guess, made by exchanging Pb and Bi on two sites of an entry of the Crystallography Open Database"}, "notes_on_the_results": {"notes": ["Elastic constants in GPa (atoms relaxed under strains of about 1%, x along a and y in the plane of a and b): C₁₁ = 90.3, C₁₂ = 34.1, C₁₃ = 25.9, C₂₂ = 67.0, C₂₃ = 31.8, C₃₃ = 87.2, C₄₄ = 6.1, C₅₅ = 19.3, C₆₆ = 33.9.", "A polycrystal, by Hill's mean: bulk modulus 47.3 GPa, shear modulus 18.7 GPa, Young's modulus 49.5 GPa, Poisson's ratio 0.33. The crystal is so anisotropic that the mean is only a rough guide, since Reuss's and Voigt's bounds put the shear modulus between 15.3 and 22.1 GPa."]}, "run_times": {"this_calculation": ["Our DFT code, r²SCAN relaxation in a fixed cell for the elastic constants, 7 runs (22 atoms, 90 k-points): from 23 s (3 steps) to 79 s (7 steps) on 16 vCPUs, summing to 6.1 min.", "Our DFT code, r²SCAN single point for the elastic constants (22 atoms, 90 k-points): 12 s on 16 vCPUs (AMD EPYC).", "Together these used 1.7 vCPU-hours."]}}